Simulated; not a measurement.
{"formula": "TiNb14Ir", "space_group": "Cmmm", "property": "orbital make-up of the electronic states", "method": {"name": "r²SCAN, with Löwdin's projections of the states", "program": "our DFT code", "known_error": "In our tests on 61 crystals, our DFT code and VASP agreed within 0.05 eV on a centre and 1 point on a share nine times in ten, but another choice of orbitals often changes a share by 10 to 60% of itself, and typically moves a centre by 0.1 eV, or by 0.3 for an early metal's d and 0.7 for a metal's p."}, "notes": ["Our DFT code projects the states on free atoms' orbitals, made orthogonal by Löwdin's method, and our own script averages over energy, so counts and shares are approximate.", "A shell's centre is the mean energy of the middle 80% of its filled states, over all its element's atoms, and its marks are the means around their 10% and 90% points. Its count includes its share of the bonds, so a formally empty shell has one too.", "Energies are from the Fermi level, and states are counted down to −12 eV, or −17 for Ti 3d and Nb 4d. A shell may have gaps between its marks, so its centre is a mean and needn't be a level. Weight in a distant band can pull a mark far out, and the centre too.", "Densities of states are of both spins, and are converged to about 5%, except beside narrow peaks and in dips. Those at the Fermi level are averaged over about 0.1 eV, so beside a steep edge they take in its tail.", "The rest of the states lies in shells that aren't named, such as most elements' outer s, or in no orbital, as between the atoms. Most metals' empty p shells aren't projected on, so their neighbours' counts and shares take in part of that weight.", "These states are calculated without spin–orbit coupling, which would split Ir 5d."], "caution": "The crystal's structure or ground state is in some doubt; see the notes after the results.", "values": {"filled_shells": {"Ti 3d": {"electrons_per_atom": 2.8, "centre_eV": -1.31, "lower_mark_eV": -3.2, "upper_mark_eV": -0.2}, "Nb 4d": {"electrons_per_atom": 4.2, "centre_eV": -1.74, "lower_mark_eV": -3.5, "upper_mark_eV": -0.3}, "Ir 5d": {"electrons_per_atom": 7.8, "centre_eV": -3.49, "lower_mark_eV": -4.2, "upper_mark_eV": -1.7}}, "states_at_the_fermi_level_per_eV_per_atom": 1.16, "mean_states_per_eV_per_atom_in_ranges_from_the_fermi_level": {"−1.5 to 0 eV": 1.36, "−0.3 to 0 eV": 1.35, "0 to 0.3 eV": 1.02, "0 to 1.5 eV": 0.72}, "shares_at_the_fermi_level_percent": {"Nb 4d": 76, "Ti 3d": 9, "Ir 5d": 2, "the rest": 14}, "states_at_the_fermi_level_per_eV_per_atom_of_its_element": {"Ti 3d": 1.7, "Nb 4d": 1.0, "Ir 5d": 0.32}}, "structure": {"cell": {"a": 6.574, "b": 9.277, "c": 9.246}, "sites": [["Ti", "2a", 0, 0, 0], ["Nb", "2c", 0.5, 0, 0.5], ["Nb", "2d", 0, 0, 0.5], ["Nb", "4e", 0.25, 0.25, 0], ["Nb", "4f", 0.25, 0.25, 0.5], ["Nb", "8n", 0, 0.2472, 0.2451], ["Nb", "8o", 0.2523, 0, 0.2454], ["Ir", "2b", 0.5, 0, 0]], "relaxed_in": "r²SCAN", "starting_structure": "a calculated one from the Alexandria database"}, "ground_state": {"method": "r²SCAN", "program": "our DFT code", "energy_above_hull_meV_per_atom": 30, "magnetic_order": "ferromagnetic", "kind_of_order_is_decided_in_this_method": false}, "notes_on_the_results": {"notes": ["Within 1.5 eV of the Fermi level the density of states, per eV and atom and averaged over about 0.1 eV, is highest (1.62) at −0.35 eV. It stays above half of that from −1.88 to +0.33 eV, which reaches beyond those 1.5 eV. Within 1.5 eV of the Fermi level it is lowest (0.47) at +0.75 eV.", "The remaining notes are on the crystal's structure and ground state.", "The magnetic order is undecided, since the lowest states are too close to rank with confidence. DFT often gives a metal weak moments that the real one lacks, so this one's may not be real."]}, "run_times": {"this_property": ["Our DFT code, r²SCAN single point with density of states, 2 runs (16 atoms, 1,008-point k-mesh for the density of states, spin-polarised): 2.7 min (196 k-points) and 6.0 min (600 k-points) on 16 vCPUs (Intel Xeon)."]}}